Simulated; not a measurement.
{"formula": "IrGa2Sn", "space_group": "Cmcm", "property": "Mössbauer parameters", "of": {"nucleus": "193Ir"}, "method": {"name": "r²SCAN", "program": "dft", "known_error": "These runs use's own PAW data, which differ from the ground state's."}, "notes": ["Spin–orbit coupling is left out, which can move the gradients at and beside Ir and Sn. In our tests it moved some heavy elements' by next to nothing, and Bi's in Bi₂Se₃ by over half.", "The remaining notes are on the crystal's structure and ground state.", "r²SCAN puts grey tin, the reference for Sn, about 0.1 eV per atom too far below white tin, the metal (against the real difference in Mehl et al., arXiv:2010.07168). So a metal's formation energy can be about 0.1 eV too high for each Sn atom, as our fit to measured intermetallics also finds, with a wide scatter. That changes its energy above the hull only where elemental Sn is a competing phase."], "structure": {"cell": {"a": 3.793, "b": 9.069, "c": 8.246}, "sites": [["Ir", "4c", 0, 0.2179, 0.25], ["Ga", "8f", 0, 0.3596, 0.5404], ["Sn", "4c", 0, 0.9287, 0.25]], "relaxed_in": "r²SCAN", "starting_structure": "a calculated one from the Alexandria database"}, "values": {"sites": {"Ir": {"isomer_shift_mm_per_s": -0.16, "quadrupole_splitting_mm_per_s": 2.01, "Vzz_1e21_V_per_m2": 11.9, "asymmetry": 0.78, "Vzz_axis": "along a"}}}, "ground_state": {"method": "r²SCAN", "program": "dft", "energy_above_hull_meV_per_atom": 115, "magnetic_order": "none"}, "notes_on_the_results": {"notes": ["The parameters are for atoms at rest. Velocities are for the γ ray of 73 keV. The splitting has the sign of eQVzz, for the ground level's tabulated quadrupole moment Q of +751 mb (Stone, IAEA, INDC(NDS)-0833, 2021).", "By Löwdin's projections in the DFT code, Ir's d orbitals hold 8.14 electrons, and dxy + dx²−y² − (dxz + dyz)/2 − dz² is −0.05, with z along the axis of Vzz. These counts move charge from anions to cations, so they compare only between sites with like neighbours, and to about 0.03 electron. A positive imbalance makes Vzz more positive, but uneven p orbitals, which aren't counted, often outweigh it.", "The isomer shift is against Ir metal, from the density at the nucleus by a straight line that is fitted to the measured shifts of 7 sites. So few sites make the known error itself unsure, and five of them are complex ions, which we calculated in salts of our own choice."]}, "run_times": {"this_property": ["r²SCAN single point with electric field gradients (8 atoms, 3,072 k-points): 1.8 min on 4 vCPUs (Intel Xeon).", "r²SCAN single point with electric field gradients on a coarser k-mesh as a check (8 atoms, 1,512 k-points): 67 s on 4 vCPUs (Intel Xeon).", "r²SCAN single point (8 atoms, 640 k-points): 35 s on 4 vCPUs (AMD EPYC).", "Together these used 14 vCPU-minutes."]}}